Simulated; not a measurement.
{"title": "A matched pair for the selective deposition of Mo: MoO₂Cl₂, with hexyne as the inhibitor, on Mo(110) and on AlN", "precursor": "MoO₂Cl₂ [dichlorodioxomolybdenum]", "inhibitor": "hexyne [3-hexyne]", "co-reactant": "H₂ [hydrogen]", "series": ["Selective deposition: MoO₂Cl₂ [dichlorodioxomolybdenum], after each inhibitor, on two surfaces. The first is bare Mo(110), and the second is AlN(0001), with NH₂ on three in four of the top Al atoms and NH₃ on the rest", "Selective deposition: MoO₂Cl₂ [dichlorodioxomolybdenum], after hexyne [3-hexyne], on two surfaces. The first is bare Mo(110), and the second is each member in turn"], "method": "Plane-wave PAW DFT, on periodic slabs. Learned potentials quenched any glass and proposed the poses and paths, and r²SCAN+rVV10 refined the lowest, so it gives the structures, bond lengths and charges. The other functionals' energies are single points on those structures, with hybrids only where the slab has a gap. A lower pose or path may exist, and only a few sorts of first reaction were searched. On a layer those were up to three sorts at what is left of the surface, and one attack on the inhibitor.", "known_errors": "Such calculations failed our test of whether they predict a measured selectivity. A kinetic rule, which we fixed beforehand, turned their energies into a call of growth on one surface, on the other, or with no selectivity. It was right for 22 of 50 published cases (44%), where always saying “no selectivity” is right for 25. Of the 25 selective cases it got 6 and had 3 backwards, and it called 9 of the other 25 selective. Where all the functionals agreed it was right for 19 of 38. On 24 further cases it got 11, as does that same guess. This tests the slabs, the energies and that rule together, and says nothing of any one energy's accuracy. The simpler comparisons of rates that are given here weren't tested themselves, and neither they nor the methods' agreement should be read as a forecast of whether or where a film grows. Each surface is one small, ideal patch, which is taken to stay as it is. A rate is that of the most reactive site that was found, however scarce, so a face with few such sites can seem as reactive as one with many. Steps, grain boundaries, dirt, later reactions, the precursor's decomposition in the gas and the growth of nuclei are left out, so a ratio of first steps' rates isn't a film's selectivity. This method's transition states missed our check against measurements: r²SCAN+rVV10 put 18 of 19, mostly of small molecules on silicon and metals, lower against the gas than experiments do, and was off by 0.38 eV on average (76% of their mean size, or 3.7 decades in a rate at 250 °C), and rev-vdW-DF2 by 0.30 eV (59%). A second check judged r²SCAN+rVV10's mean errors by pass marks that we fixed beforehand. Its measurements are mostly of small molecules, and its desorptions mostly of weakly bound ones, near 200 K. The 55 free-energy barriers to desorption from metals were 22% off, mostly too high, which passes, but is no better than guessing one value for all (rev-vdW-DF2 was 30% off, mostly too low, and misses). Without Au and Ag r²SCAN+rVV10's error is 32%, which would miss. The 31 on bare oxides and graphite were 18% off, which passes (rev-vdW-DF2 was 29% off, and misses). The 20 prefactors of desorption were 1.5 decades off, mostly too high, which only just passes, but is no better than guessing one value for all. The 16 free-energy barriers to a first reaction on metals were 26% off, mostly too low, which misses (rev-vdW-DF2 was 26% off, mostly too low, and misses). The 14 free-energy barriers to a layer's decomposition on metals were 51% off, mostly too high, which misses, and is no better than guessing one value for all (rev-vdW-DF2 was 50% off, and misses). The worst was four times too high, in a perfect layer that left its fragments no free site, and 3 more layers gave no value. The 10 chances that a precursor reacts at a collision were 4.2 decades off, too high in 8, which misses, and is no better than guessing one value for all (rev-vdW-DF2 was 4.0 decades off, too high in 8, and misses). About half of those references are our estimates from the dose that saturates a face, whereas the calculation is for its best site. The 12 chances that H₂ or CH₄ reacts at a collision with a metal were 1.6 decades off, too high in 12, which passes (rev-vdW-DF2 was 1.0 decades off, too high in 10, and passes). The 43 full layers' densities were 27% off, which misses. On metals the outcome was right for 42 of 43 molecules that react on heating, and 18 of 27 that leave whole, which misses. Another 5 of its slowest cases hadn't ended. No rate was checked for a precursor of Mo, Ru or Hf, on a native oxide, or for any precursor on a layer.", "definitions": "Energies are electronic ones, in eV, with no zero-point term. A binding energy, a top and a reaction energy count from the surface and the molecule apart, and are negative where they lie lower. A reaction's top is its highest saddle, or what stands in for one, and its products may lie higher still. Its barrier is that top above the whole molecule's bound state, as it's given. No barrier was searched between that state and the gas or a path's start, so the desorption barrier is taken as the binding's size. A reaction's values are those of the site where its path was followed, and its product may lie lower at another. A table of the fastest reaction's rates takes each method's own fastest at each temperature. Where an earlier saddle is given, though, it does lie between the gas and the bound state, and the top is the highest after it. But on a layer each reaction's way in from the gas was followed too, and gives the top where it's the harder step. A layer's loss counts from the intact layer, with any co-reactant apart. It's that of one of the better-held molecules, so a weaker one may go sooner, and the last ones later. A method that has no value for it is given r²SCAN+rVV10's in the fates. Those and the uptakes are a freshly dosed layer's, before any co-reactant. A star marks what is bound to the surface, and ·H a molecule or ligand that has taken up a hydrogen.", "rates": {"about": "Rates are by transition-state theory, from each named method's energies on r²SCAN+rVV10's structures, with a value for each temperature. The spread is the range of the methods' logarithms. rev-vdW-DF2 and optB88-vdW are close kin, so their agreement shows little. Gases are ideal, with their translation, rigid rotation, symmetry number and spin. Calculated vibrations are r²SCAN+rVV10's harmonic ones, of the whole molecule and of the surface's light atoms that it engages. A small imaginary one counts as real, and any under 50 cm⁻¹ is raised to that. Vibrations from the clean face are r²SCAN+rVV10's harmonic ones for the same sort of state without the inhibitor, so they leave out any entropy that crowding takes. Estimated vibrations come from a rule of ours, which turns a gas's rigid motions into soft vibrations and is fitted to calculated ones, so their prefactors are only typical ones. On 919 calculated states, most of them outside that fit, it misses the free energy's thermal part by 12% on average (about 13-fold in a rate at 280 °C), and by far more with bulky ligands, so it's shifted to match a like calculated state where there is one. Every site is taken to cover 0.2 nm², to match the calculated one, to ignore its neighbours and to trap each molecule that strikes it while it's empty. Desorption follows from that by detailed balance. Where an earlier saddle lies between the gas and the bound molecule, desorption has to cross that too. “At once” marks a constant over kT/h, about 10¹³ s⁻¹, where this theory fails and no spread is given. A reaction's rate is how fast an unreacted site is converted for good, if that were its only reaction. A product can fall back until its by-product leaves, or until a further step uses it up, which is assumed to take a second. Only the time that a site spends unreacted is counted, so a rate can exceed that step's. A reaction with no barrier, whose product lies below the bound molecule, is taken straight from the gas, with no wait as that molecule, so its rate is an upper limit. A layer's group that leaves as a molecule counts as lost only once it's in the gas. An H atom that splits off an arriving molecule on a metal is assumed not to return. The rate includes the wait for a molecule, so it can't exceed the collisions, and methods that all reach that limit may still differ on the barrier. Tunnelling, other conformers and a weakly bound molecule's free gliding are left out, so the spread isn't the whole error. These are single steps on an ideal face, and not rates of growth.", "celsius": [250, 400, 550], "pressures_Pa": {"precursor": 10, "inhibitor": 100, "co-reactant": 100}}, "surfaces": {"Mo(110)": {"is": "bare Mo(110)", "work_function_eV": {"r²SCAN+rVV10": 4.74}}, "AlN": {"is": "AlN(0001), with NH₂ on three in four of the top Al atoms and NH₃ on the rest", "note": "The slab is undoped, so the field of the crystal's spontaneous polarisation isn't screened by carriers. Its lowest empty level lies at its back, which narrows its gap and can take an adsorbate's electron.", "slab's_band_edges_from_the_vacuum_eV": {"r²SCAN+rVV10": {"highest_filled": -5.23, "lowest_empty": -2.35}, "HSE06-D3(BJ)": {"highest_filled": -5.87, "lowest_empty": -2.41}}}}, "precursor_on_the_clean_surfaces": {"Mo(110)": {"cell": "1.12 nm², 64 atoms before the gas, 3×3 k-points and 540 eV", "doubts": ["Some of these results are doubtful; see the notes after them."], "whole_molecule": {"held_by": "4 bonds between its Mo and the face's Mo, 4 bonds between its O and the face's Mo and 5 bonds between its Cl and the face's Mo", "shortest_distances_Å": {"its Mo to the face's Mo": 2.39, "its O to the face's Mo": 1.91, "its Cl to the face's Mo": 2.51}, "its_most_stretched_bond": "Mo–Cl, by 27%", "bader_charge_of_the_bound_molecule_e": -2.42, "binding_energy_eV": {"r²SCAN+rVV10": -5.06, "rev-vdW-DF2": -4.54, "optB88-vdW": -4.52, "spread": "0.54 eV (11%)"}, "vibrations": "calculated", "desorption": {"log10_prefactor_per_second_at_400_C": 17.6, "log10_rate_constant_per_second": {"r²SCAN+rVV10": [-30.1, -19.5, -12.7], "rev-vdW-DF2": [-25.1, -15.5, -9.5], "optB88-vdW": [-24.9, -15.4, -9.4], "spread": [5.2, 4.1, 3.3]}}}, "fastest_reaction_by_r²SCAN+rVV10_at_400_C": {"equation": "MoO₂Cl₂ → MoO₂Cl* + Cl*", "doubts": ["Some of these results are doubtful; see the notes after them."], "sort": "scission of its Mo–Cl bond", "bader_charge_of_the_gas's_atoms_at_its_end_e": -2.71, "reaction_energy_eV": {"r²SCAN+rVV10": -5.98, "rev-vdW-DF2": -5.35, "optB88-vdW": -5.3, "spread": "0.68 eV (11%)"}, "vibrations": "calculated", "notes_on_the_results": {"doubts": ["No barrier was found on the path to its product, so its rate is an upper limit.", "Its reaction energy is that of a lower form of the product, to which no way was calculated."]}}, "other_reactions": [{"equation": "MoO₂Cl₂ → MoOCl* + O* + Cl*, in which further bonds part too", "doubts": ["Some of these results are doubtful; see the notes after them."], "r²SCAN+rVV10": {"reaction_energy_eV": -6.15}, "notes_on_the_results": {"doubts": ["Another proposed path, which might be lower, came to nothing in DFT.", "One of its bonds parts where no saddle was located, so its saddle is that of another stage.", "Bonds other than its own changed too, and the energies include that."]}}], "notes_on_the_results": {"doubts": ["The bound molecule has a bond far longer than in the gas (Mo–Cl, by 27%), so it's only loosely called whole.", "The single point of the bound molecule has a force of 0.18 eV/Å, where the run that made its structure had 0.02. That run had no spin, and the single point has moments."]}}, "AlN": {"cell": "1.00 nm², 144 atoms before the gas, 1×1 k-points and 540 eV", "doubts": ["Some of these results are doubtful; see the notes after them."], "whole_molecule": {"held_by": "1 bond between its Mo and the face's N, 3 hydrogen bonds between its O and the face's H and 3 hydrogen bonds between its Cl and the face's H", "shortest_distances_Å": {"its Mo to the face's N": 1.78, "its O to the face's H": 1.53, "its Cl to the face's H": 2.18}, "its_most_stretched_bond": "Mo–Cl, by 15%", "bader_charge_of_the_bound_molecule_e": -0.87, "binding_energy_eV": {"r²SCAN+rVV10": -0.87, "rev-vdW-DF2": -0.64, "optB88-vdW": -0.75, "HSE06-D3(BJ)": -1.11, "ωB97M-V": -0.66, "spread": "0.47 eV (54%)"}, "vibrations": "calculated and estimated", "desorption": {"log10_prefactor_per_second_at_400_C": 13.4, "log10_rate_constant_per_second": {"r²SCAN+rVV10": [9.6, 10.4, 11.0], "rev-vdW-DF2": [9.9, 10.7, 11.2], "optB88-vdW": [9.8, 10.6, 11.1], "HSE06-D3(BJ)": [8.7, 9.8, 10.5], "ωB97M-V": [8.6, 9.7, 10.3], "spread": [1.3, 1.0, 0.9]}}}, "fastest_reaction_by_r²SCAN+rVV10_at_400_C": {"equation": "N–H* + MoO₂Cl₂ → N–MoO₂Cl* + HCl", "doubts": ["Some of these results are doubtful; see the notes after them."], "sort": "exchange of its Cl with the face's N–H", "lengths_at_its_top_Å": {"N–H, parting": 1.03, "Mo–Cl, parting": 2.46, "Mo–N, forming": 2.08}, "reaction_energy_with_the_by_product_in_the_gas_eV": {"r²SCAN+rVV10": -0.24, "rev-vdW-DF2": -0.18, "optB88-vdW": -0.26, "HSE06-D3(BJ)": -0.52, "ωB97M-V": -0.23, "spread": "0.34 eV (142%)"}, "the_same_with_the_product_settled_to_a_lower_form_which_the_rates_do_not_use_eV": {"r²SCAN+rVV10": -0.38, "rev-vdW-DF2": -0.3, "optB88-vdW": -0.39, "HSE06-D3(BJ)": -0.65, "ωB97M-V": -0.42, "spread": "0.35 eV (92%)"}, "desorption_barrier_of_the_by_product_eV": {"r²SCAN+rVV10": 0.94, "rev-vdW-DF2": 0.84, "optB88-vdW": 0.87, "HSE06-D3(BJ)": 1.0, "ωB97M-V": 0.77, "spread": "0.23 eV (24%)"}, "vibrations": "calculated", "log10_prefactor_per_second_at_400_C": 13.4, "notes_on_the_results": {"doubts": ["Its saddle is very loose, or another motion's.", "At its path's end the HCl has given its proton to another atom, so its desorption energy includes its forming again.", "A path with a saddle 0.17 eV lower was passed over, for its poorer product or its other stages."]}}, "other_reactions": [{"equation": "N–H* + MoO₂Cl₂ → N–MoOCl₂(OH)*", "doubts": ["Some of these results are doubtful; see the notes after them."], "r²SCAN+rVV10": {"earlier_saddle_on_the_way_to_the_bound_molecule_eV": -0.45, "reaction_energy_eV": -1.07}, "notes_on_the_results": {"doubts": ["At 400 °C its product mostly falls back.", "The bound molecule, or a like form of it, lies on its path, past a saddle at -0.45 eV in r²SCAN+rVV10. That saddle counts in the rate from the gas and in desorption, though another way in might be lower. The top that is given is the highest after it, and its vibrations are estimated.", "Its reaction energy is that of a lower form of the product, to which no way was calculated."]}}], "notes_on_the_results": {"doubts": ["2 of the face's protons moved to, or well towards, another atom under the bound molecule. The binding includes that, and no barrier to it was searched for."]}}}, "inhibitor_on_the_clean_surfaces": {"Mo(110)": {"cell": "1.12 nm², 64 atoms before the gas, 3×3 k-points and 510 eV", "whole_molecule": {"held_by": "6 bonds between its C and the face's Mo", "shortest_distances_Å": {"its C to the face's Mo": 2.14}, "its_most_stretched_bond": "C–C, by 17%", "bader_charge_of_the_bound_molecule_e": -1.14, "binding_energy_eV": {"r²SCAN+rVV10": -4.51, "rev-vdW-DF2": -4.14, "optB88-vdW": -4.0, "spread": "0.51 eV (11%)"}, "vibrations": "calculated", "desorption": {"log10_prefactor_per_second_at_400_C": 18.6, "log10_rate_constant_per_second": {"r²SCAN+rVV10": [-24.5, -14.9, -8.8], "rev-vdW-DF2": [-20.9, -12.1, -6.5], "optB88-vdW": [-19.6, -11.0, -5.7], "spread": [4.9, 3.9, 3.1]}}}, "fastest_reaction_by_r²SCAN+rVV10_at_400_C": {"equation": "hexyne → C₆H₉* + H*, by C–H scission", "doubts": ["Some of these results are doubtful; see the notes after them."], "sort": "scission of one of its C–H bonds", "lengths_at_its_top_Å": {"C–H, parting": 1.64}, "bader_charge_of_the_gas's_atoms_at_its_end_e": -1.77, "reaction_energy_eV": {"r²SCAN+rVV10": -4.54, "rev-vdW-DF2": -4.16, "optB88-vdW": -4.0, "spread": "0.54 eV (12%)"}, "vibrations": "calculated", "log10_prefactor_per_second_at_400_C": 13.3, "notes_on_the_results": {"doubts": ["By r²SCAN+rVV10 at 400 °C its H could return within a second, so its rate holds only if that H is carried off.", "Its reaction energy is that of a lower form of the product, to which no way was calculated."]}}}, "AlN": {"cell": "1.00 nm², 144 atoms before the gas, 1×1 k-points and 510 eV", "whole_molecule": {"held_by": "no bond or hydrogen bond, going by distances", "shortest_distances_Å": {"its H to the face's H": 2.24}, "bader_charge_of_the_bound_molecule_e": -0.01, "binding_energy_eV": {"r²SCAN+rVV10": -0.55, "rev-vdW-DF2": -0.47, "optB88-vdW": -0.66, "HSE06-D3(BJ)": -0.55, "ωB97M-V": -0.6, "spread": "0.19 eV (35%)"}, "vibrations": "calculated", "desorption": {"log10_rate_constant_per_second": {"r²SCAN+rVV10": [12.5, "at once", "at once"], "rev-vdW-DF2": ["at once", "at once", "at once"], "optB88-vdW": [11.4, 12.6, "at once"], "HSE06-D3(BJ)": [12.5, "at once", "at once"], "ωB97M-V": [12.0, 13.0, "at once"]}}}, "fastest_reaction_by_r²SCAN+rVV10_at_400_C": {"equation": "N–H* + hexyne → N–(hexyne·H)*", "doubts": ["Its top is the highest structure on the lowest way through all that DFT's search calculated, and may be no true saddle.", "Some of these results are doubtful; see the notes after them."], "sort": "addition of the face's N–H across its C≡C bond", "lengths_at_its_top_Å": {"N–H, parting": 1.1, "H–C, forming": 1.67, "C–N, forming": 1.96}, "bader_charge_of_the_gas's_atoms_at_its_end_e": 0.32, "reaction_energy_eV": {"r²SCAN+rVV10": -0.85, "rev-vdW-DF2": -0.74, "optB88-vdW": -0.82, "HSE06-D3(BJ)": -0.91, "ωB97M-V": -0.78, "spread": "0.17 eV (20%)"}, "vibrations": "calculated", "log10_prefactor_per_second_at_400_C": 11.0, "notes_on_the_results": {"doubts": ["An approximate top stands in for its transition state, so its rate is rough.", "Its reaction energy is that of a lower form of the product, to which no way was calculated."]}}}}, "inhibitor_layers": {"Mo(110)": {"form": "a layer of C₆H₉ from hexyne, held by C–Mo bonds (hexyne → C₆H₉* + ½ H₂)", "molecules_in_the_cell": 5, "molecules_per_nm2": 3.3, "height_Å": 4.7, "bonds_to_the_face": {"C–Mo": {"for_each_molecule": 7.2, "mean_Å": 2.26}}, "share_of_the_face_hidden_from_above": 0.96, "widest_opening_from_above_Å": 0.9, "widest_opening_with_one_missing_Å": 2.6, "energy_of_adding_the_first_eV": {"r²SCAN+rVV10": -3.76, "rev-vdW-DF2": -3.53, "optB88-vdW": -3.39, "spread": "0.37 eV (10%)"}, "loss_by_H₂": {"equation": "C₆H₉* + H₂ → hexyne + H*", "doubts": ["Some of these results are doubtful; see the notes after them."], "note": "In r²SCAN+rVV10 its top is crossed far faster than this, and the rate is set by the escape of what leaves.", "reaction_energy_with_the_by_product_adsorbed_eV": {"r²SCAN+rVV10": -1.22, "rev-vdW-DF2": -1.0, "optB88-vdW": -1.0, "spread": "0.22 eV (18%)"}, "reaction_energy_with_the_by_product_in_the_gas_eV": {"r²SCAN+rVV10": 1.8, "rev-vdW-DF2": 1.67, "optB88-vdW": 1.59, "spread": "0.21 eV (12%)"}, "vibrations": "calculated", "log10_rate_per_molecule_per_second": {"r²SCAN+rVV10": [-10.0, -4.3, -1.7], "rev-vdW-DF2": [-7.2, -3.3, -0.9], "optB88-vdW": [-6.4, -2.7, -0.4], "spread": [3.6, 1.6, 1.3]}, "notes_on_the_results": {"doubts": ["One of its bonds parts where no saddle was located, so its saddle is that of another stage.", "Its saddle is very loose, or another motion's.", "The layer is crowded, in that its weakest molecule gains 1.1 eV less than a lone one in r²SCAN+rVV10. Any one molecule's loss can relieve that, so a fast loss may only thin the layer."]}}}, "AlN": {"no_layer": "No layer was built, since by r²SCAN+rVV10 the whole molecule leaves within a second even at 100 °C, and no reaction that was found would leave a lasting product within an hour at 1 kPa and up to 400 °C."}}, "precursor_on_a_full_layer": {"Mo(110)": {"cell": "1.54 nm², with 163 atoms in the slab and its layer, 2×2 k-points and a cutoff of 540 eV", "doubts": ["Some of these results are doubtful; see the notes after them."], "not_searched": ["No attack on the inhibitor was searched, since none of the usual sorts suits it and this precursor."], "whole_molecule": {"held_by": "the charge that it has traded with the surface, with no bond or hydrogen bond, going by distances", "shortest_distances_Å": {"its O to an inhibitor's H": 2.4}, "height_of_its_Mo_above_the_undisturbed_layer's_highest_heavy_atom_Å": 2.0, "bader_charge_of_the_bound_molecule_e": -0.43, "binding_energy_eV": {"r²SCAN+rVV10": -0.68, "rev-vdW-DF2": -0.56, "optB88-vdW": -0.74, "spread": "0.18 eV (26%)"}, "vibrations": "estimated", "desorption": {"log10_prefactor_per_second_at_400_C": 16.4, "log10_rate_constant_per_second": {"r²SCAN+rVV10": [11.3, 12.4, 13.1], "rev-vdW-DF2": [12.4, "at once", "at once"], "optB88-vdW": [10.7, 12.0, 12.8], "spread": [1.7, null, null]}}}, "notes_on_the_results": {"doubts": ["The bound precursor is partly or wholly an ion, with no bond to the face or the layer. Such ions repel, so this binding holds only for about one to a cell, and doesn't show that they would fill the sites. No hybrid checked that transfer of charge, which semilocal functionals tend to overstate."]}}}, "precursor_on_a_layer_with_one_molecule_missing": {"Mo(110)": {"cell": "1.54 nm², with 148 atoms in the slab and its layer, 2×2 k-points and a cutoff of 540 eV", "not_searched": ["No further reaction was searched, since in the learned potential the precursor reacts freely with the face itself."], "whole_molecule": {"held_by": "bonding of its Mo to the face's Mo, bonding of its O to the face's Mo and bonding of its Cl to the face's Mo", "shortest_distances_Å": {"its Mo to the face's Mo": 2.53}, "height_of_its_Mo_above_the_undisturbed_layer's_highest_heavy_atom_Å": -1.8, "bader_charge_of_the_bound_molecule_e": -2.28, "binding_energy_eV": {"r²SCAN+rVV10": -4.7, "rev-vdW-DF2": -4.09, "optB88-vdW": -4.1, "spread": "0.61 eV (13%)"}, "vibrations": "estimated", "desorption": {"log10_prefactor_per_second_at_400_C": 18.2, "log10_rate_constant_per_second": {"r²SCAN+rVV10": [-26.1, -16.2, -10.0], "rev-vdW-DF2": [-20.2, -11.6, -6.2], "optB88-vdW": [-20.2, -11.6, -6.2], "spread": [5.9, 4.6, 3.8]}}}, "fastest_reaction_by_r²SCAN+rVV10_at_400_C": {"equation": "MoO₂Cl₂ → MoO₂Cl* + Cl*", "doubts": ["Some of these results are doubtful; see the notes after them."], "sort": "scission of its Mo–Cl bond", "lengths_at_its_top_Å": {"Mo–Cl, parting": 2.94}, "reaction_energy_eV": {"r²SCAN+rVV10": -4.83, "rev-vdW-DF2": -4.15, "optB88-vdW": -4.07, "spread": "0.76 eV (16%)"}, "vibrations": "from the clean face and estimated", "log10_prefactor_per_second_at_400_C": 13.2, "notes_on_the_results": {"doubts": ["By r²SCAN+rVV10 at 400 °C its product mostly falls back, so its rate rests on the assumed further step, and would be higher if that is quicker, as when its parts move apart on the metal or one of them desorbs.", "Its saddle wasn't followed down to the reactants and the products.", "Other bonds changed too, or an inhibitor was pushed up, and the energies include that."]}}}}, "comparison": {"about": "These are calculated steps on ideal slabs, and no forecast of whether or where a film grows, even where the methods agree. A rule that we built on such steps called 22 of 50 published cases of selective deposition rightly (44%), where always saying “no selectivity” gets 25. What follows comes from the same states as the rates above. The precursor's uptake is how often an empty site gains it for at least a second. Where the bound molecule stays that long, every collision is assumed to count, less any that a calculated saddle before that state turns back. Otherwise it's the collisions times the chance of its likeliest reaction that leaves its central atom there. It has a range where a product can fall back or carry that atom off, or where the whole molecule, if it ignored its neighbours, would fill most sites but leaves within a second, as the further step that uses that state up takes a second or no time. Where r²SCAN+rVV10 has a by-product leave within that second, its calculated exit is the further step, and gives no range. By our own criterion the inhibitor stays where a lone molecule takes the layer's form within 100 s at 100 Pa, and then can't return to the gas within a second. A form that loses an H to a metal, or an acidic one to a bare metallic nitride's N or a metal's adsorbed O (whose hop to the metal is assumed), stays instead unless it's over 0.2 eV uphill in free energy, with that H adsorbed or gone as H₂ at 0.1 Pa, and always where we lack the H's energy. The layer is then taken to be complete, unless heat removes one of its molecules, or takes one over the top of a scission on a metal (other than a β hydrogen's), within a second, which may only thin it, and the precursor then has no rate. Nor has it where a form that wouldn't last crosses such a top, or loses one of two fragments other than H, sooner than it returns to the gas. Otherwise, where no form stays the surface is taken to be clean, though a few molecules may still break there, and where only another form does, whose layer wasn't calculated, the precursor has no rate. A layer is full by our own cut-off on what a further molecule gains, and a missing molecule's site is as it was before the inhibitor came. Further bonds, cross-links and reactions of a molecule's leftover ligands are left out, and only a few sorts of loss were searched. A form that has given off a by-product is assumed not to return, though on a hydroxylated oxide it might, by taking a neighbouring OH's proton.", "the_inhibitor's_fate": {"Mo(110)": {"note": "These leave out its decomposition, which has no calculated rate.", "r²SCAN+rVV10": ["stays unless it decomposes", "stays unless it decomposes", "stays unless it decomposes"], "rev-vdW-DF2": ["stays unless it decomposes", "stays unless it decomposes", "stays unless it decomposes"], "optB88-vdW": ["stays unless it decomposes", "stays unless it decomposes", "stays unless it decomposes"]}, "AlN": {"r²SCAN+rVV10": ["reacts too slowly to stay", "reacts too slowly to stay", "doesn't stay"], "rev-vdW-DF2": ["reacts too slowly to stay", "reacts too slowly to stay", "doesn't stay"], "optB88-vdW": ["reacts too slowly to stay", "reacts too slowly to stay", "doesn't stay"], "HSE06-D3(BJ)": ["reacts too slowly to stay", "reacts too slowly to stay", "doesn't stay"], "ωB97M-V": ["reacts too slowly to stay", "reacts too slowly to stay", "doesn't stay"]}}, "log10_of_the_precursor's_uptake_on_Mo(110)_over_that_on_AlN": {"without the inhibitor": {"r²SCAN+rVV10": ["2.1 to 5.4", "2.9 to 5.5", "3.4 to 5.5"], "rev-vdW-DF2": ["3.9 to 7.1", "4.4 to 6.8", "4.6 to 6.6"], "optB88-vdW": ["3.0 to 6.0", "3.7 to 5.9", "4.0 to 5.9"], "spread": [1.8, 1.5, 1.2]}}, "at_400_C": {"the inhibitor": "By r²SCAN+rVV10, on Mo(110) the inhibitor stays unless it decomposes, and on AlN it reacts too slowly to stay. On Mo(110) one more molecule would still lower the free energy, by about 0.5 eV, so a real layer may be denser, and may block better. On Mo(110) no rate is given for the layer's loss by heat. The film's own surface is like Mo(110), so in this model further doses of the inhibitor would fare on the film as they do there.", "without the inhibitor": "By r²SCAN+rVV10, on Mo(110) the precursor binds by 5.1 eV and stays, and is assumed to be taken up at every collision, which is an upper limit, as any barrier on its way in is left out. On Mo(110) its bound state already has a bond far longer than in the gas, and so is partly reacted. On AlN the precursor is taken up by reacting (N–H* + MoO₂Cl₂ → N–MoO₂Cl* + HCl), at about 10^-1 s⁻¹, or at about 10^1 s⁻¹ if the product of another path (N–H* + MoO₂Cl₂ → N–MoOCl₂(OH)*), which can fall back, is used up at once. On AlN part of that reaction's way has no calculated top, so the rate may be too high. On AlN that reaction may have an easier way than the one that is given, so the rate may be too low. Its calculated uptake is at least tenfold faster on Mo(110) by all 3 methods."}}, "run_times": {"about": "Measured hours of all the calculations that this pair draws on, most of which other records share. A card is a GPU.", "programs": ["dft", "dft", "PET-MAD-S 1.6.0", "simple-dftd3 1.7"], "r²SCAN+rVV10": {"core_hours": 885.9, "card_hours": 0.51}, "rev-vdW-DF2": {"core_hours": 121.56}, "optB88-vdW": {"core_hours": 110.4}, "HSE06-D3(BJ)": {"core_hours": 3.8, "card_hours": 0.08}, "ωB97M-V": {"core_hours": 12.09, "card_hours": 0.14}, "searches, and other runs": {"core_hours": 417.75, "card_hours": 0.19}}}